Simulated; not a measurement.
{"formula": "MgRh2IrO6", "space_group": "R3", "property": "orbital make-up of the electronic states", "method": {"name": "r²SCAN, with Löwdin's projections of the states", "program": "our DFT code", "known_error": "In our tests on 61 crystals, our DFT code and VASP agreed within 0.05 eV on a centre and 1 point on a share nine times in ten, but another choice of orbitals often changes a share by 10 to 60% of itself, and typically moves a centre by 0.1 eV, or by 0.3 for an early metal's d and 0.7 for a metal's p."}, "notes": ["Our DFT code projects the states on free atoms' orbitals, made orthogonal by Löwdin's method, and our own script averages over energy, so counts and shares are approximate.", "A shell's centre is the mean energy of the middle 80% of its filled states, over all its element's atoms, and its marks are the means around their 10% and 90% points. Its count includes its share of the bonds, so a formally empty shell has one too.", "What a shell has below the lowest energy that is counted, as in the 2s bands of N, O and F, is left out, so its count can be short.", "Energies are from the valence-band top, and states are counted down to −12 eV. A shell may have gaps between its marks, so its centre is a mean and needn't be a level. Weight in a distant band can pull a mark far out, and the centre too.", "The shares of the highest filled and the lowest empty state are means over any states that are degenerate with them. Those within 0.3 eV can differ, since a flatter band nearby can outweigh that state.", "The rest of the states lies in shells that aren't named, such as most elements' outer s, or in no orbital, as between the atoms. Most metals' empty p shells aren't projected on, so their neighbours' counts and shares take in part of that weight.", "These states are calculated without spin–orbit coupling, which would split Ir 5d.", "The remaining notes are on the crystal's structure and ground state.", "With spin–orbit coupling a gap in r²SCAN is usually too narrow, so it needn't be nearer the real one than the gap without.", "The magnetic orders were compared without spin–orbit coupling, which is strong on Ir, and can change which is lowest.", "r²SCAN can choose the wrong magnetic order, or give one to a crystal that really has none."], "caution": "The crystal's structure or ground state is in some doubt; see the notes after the results.", "structure": {"cell": {"a": 5.166, "c": 13.683}, "sites": [["Mg", "3a", 0, 0, 0], ["Rh", "3a", 0, 0, 0.2], ["Rh", "3a", 0, 0, 0.7048], ["Ir", "3a", 0, 0, 0.511], ["O", "9b", 0.0069, 0.3135, 0.1061], ["O", "9b", 0.0289, 0.6674, 0.2701]], "relaxed_in": "r²SCAN", "starting_structure": "a calculated one from the Alexandria database"}, "values": {"filled_shells": {"Rh 4d": {"electrons_per_atom": 7.3, "centre_eV": -2.55, "lower_mark_eV": -6.7, "upper_mark_eV": -0.4}, "Ir 5d": {"electrons_per_atom": 6.7, "centre_eV": -3.3, "lower_mark_eV": -7.1, "upper_mark_eV": -0.2}, "O 2p": {"electrons_per_atom": 5.0, "centre_eV": -4.74, "lower_mark_eV": -7.1, "upper_mark_eV": -1.5}}, "shares_within_0.3_eV_of_the_valence_band_top_percent": {"Ir 5d": 34, "Rh 4d": 33, "O 2p": 30, "the rest": 3}, "shares_within_0.3_eV_of_the_conduction_band_bottom_percent": {"Ir 5d": 51, "Rh 4d": 24, "O 2p": 23, "the rest": 2}, "shares_of_the_highest_filled_state_percent": {"Rh 4d": 40, "O 2p": 29, "Ir 5d": 28, "the rest": 3}, "shares_of_the_lowest_empty_state_percent": {"Ir 5d": 49, "Rh 4d": 26, "O 2p": 21, "the rest": 4}}, "ground_state": {"method": "r²SCAN", "program": "our DFT code", "energy_above_hull_meV_per_atom": 65, "magnetic_order": "antiferromagnetic"}, "notes_on_the_results": {"notes": ["The remaining notes are on the crystal's structure and ground state.", "Without a U, the gap in r²SCAN of a compound with moments on an open d shell can be several times too narrow."]}, "run_times": {"this_property": ["Our DFT code, r²SCAN single point with density of states (20 atoms, 7×7×7 k-mesh, 13×13×13 k-mesh for the density of states, spin-polarised): 2.0 min on 16 vCPUs (AMD EPYC)."]}}